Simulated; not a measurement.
{"formula": "InAl3P4", "space_group": "P-43m", "property": "a dopant's or impurity's charge states, levels and formation energy", "of": {"defect": "Rh on Al's site"}, "series": ["Guests on Al's site in InAl3P4 (P-43m)", "Rh on Al's site in different crystals"], "results": {"r²SCAN": {"method": {"name": "r²SCAN supercell at one k-point, searched from several starting structures in PBEsol, corrected for its size, and set against HSE06's band edges, with the energies of the states that are stable or nearly so from a larger supercell of 96 atoms", "program": "VASP 6.6.1 for the supercells and the alignment of the band edges, and our DFT code for the host's permittivities, gap in HSE06 and competing phases, with our own scripts for the search, the relaxations and the size correction", "known_error": "As it's run here, against 33 measured levels of 4d and 5d metals on a site (21 in Si or Ge), this method was 0.18 eV off on average, or 14% of the gap (35% at worst), and mostly too high, where guessing mid-gap is 26% off. Any that it didn't find in the gap (5) count as at its edge. That passed our mark. The tests of the method as it's run here weren't blind: the calculation, and our rules for which values count, were refined after results on those cases had been seen, though nothing was fitted to them. Formation energies were checked only for 8 interstitial 3d metals in Si, and were 0.43 eV (16%) from measured ones on average, and mostly too low.", "formation_energies": "They are VASP's, all lowered by 0.01 eV, which is our DFT code's difference from it on single points at a charge of 0, each with its own elements. That is because VASP's PAW files here are lighter."}, "values": {"host_band_gap_in_HSE06_eV": 2.4, "stable_charges": [2, 1, 0, -1, -2], "transition_levels": [{"charges": "+2/+1", "above_valence_band_eV": 0.24, "below_conduction_band_eV": 2.16}, {"charges": "+1/0", "above_valence_band_eV": 0.82, "below_conduction_band_eV": 1.59}, {"charges": "0/-1", "above_valence_band_eV": 1.6, "below_conduction_band_eV": 0.81}, {"charges": "-1/-2", "above_valence_band_eV": 2.06, "below_conduction_band_eV": 0.34}], "formation_energy_with_fermi_level_at_valence_band_top_eV": {"+2": 1.54, "+1": 1.78, "0": 2.6, "-1": 4.2, "-2": 6.26, "-3": 9.24}, "formation_energy_with_fermi_level_in_mid_gap_eV": 2.6, "growth_for_these_energies": {"favours_the_defect": "most", "chemical_potentials_from_elements_at_0_K_eV": {"Rh": -1.3, "Al": -1.03}, "in_equilibrium_with": ["the phases into which the crystal would decompose, in its place", "solid AlP from the Materials Project", "solid RhP₂ from the Materials Project", "solid RhAl from the Materials Project"]}, "unpaired_electrons": {"+2": 0, "+1": 1, "0": null, "-1": null, "-2": null}, "capture_of_a_carrier": {"charge_before": 1, "captures": "electron", "zero_phonon_line_eV": 1.59, "relaxation_energy_eV": 0.16, "mean_phonon_energy_meV": 36, "huang_rhys_factor": 4.4, "classical_barrier_to_nonradiative_capture_eV": 3.16, "emission_peak_if_radiative_eV": 1.43, "emission_width_at_300_K_eV": 0.23}}, "bader_charges": {"method": "Bader's partition of r²SCAN's density in our DFT code, on VASP's structures and spins, in units of e. They are usually much smaller than formal charges.", "by_the_cell's_charge": {"+2": {"guest": 0.03, "atom_that_it_replaces": 2.2, "nearest_neighbours": [{"element": "P", "count": 4, "mean_charge": -1.11, "in_the_perfect_crystal": -1.89}]}, "+1": {"guest": 0.05, "atom_that_it_replaces": 2.2, "nearest_neighbours": [{"element": "P", "count": 4, "mean_charge": -1.22, "in_the_perfect_crystal": -1.89}]}, "0": {"guest": 0.0, "atom_that_it_replaces": 2.2, "nearest_neighbours": [{"element": "P", "count": 4, "mean_charge": -1.32, "in_the_perfect_crystal": -1.89}]}, "−1": {"guest": -0.02, "atom_that_it_replaces": 2.2, "nearest_neighbours": [{"element": "P", "count": 4, "mean_charge": -1.43, "in_the_perfect_crystal": -1.89}]}, "−2": {"guest": -0.07, "atom_that_it_replaces": 2.2, "nearest_neighbours": [{"element": "P", "count": 4, "mean_charge": -1.53, "in_the_perfect_crystal": -1.89}]}}}, "second_code": {"method": "Our DFT code repeated the stable states in r²SCAN as single points on VASP's structures and spins, with its own PAW files and its own energies of the elements. It then searched each for a lower electronic state, with the spin free and the atoms held. The structures, the band edges, any change in a larger supercell and any hydrogen-like estimate are taken from the first calculation, so those aren't checked.", "levels_above_valence_band": {"(+2/+1)": {"VASP_eV": 0.24, "dft_eV": 0.25, "difference_as_percent_of_the_gap": 0.3}, "(+1/0)": {"VASP_eV": 0.82, "dft_eV": 0.82, "difference_as_percent_of_the_gap": 0.2}, "(0/−1)": {"VASP_eV": 1.6, "dft_eV": 1.58, "difference_as_percent_of_the_gap": -0.5}, "(−1/−2)": {"VASP_eV": 2.06, "dft_eV": 2.05, "difference_as_percent_of_the_gap": -0.5}}, "formation_energy_from_the_elements_in_mid_gap": {"VASP_eV": 2.35, "dft_eV": 2.34, "difference_as_percent": -0.3}, "search_by_charge": {"+2": "It found no state more than 0.05 eV lower.", "+1": "It found no state more than 0.05 eV lower.", "0": "It found no state more than 0.05 eV lower.", "−1": "It found no state more than 0.05 eV lower.", "−2": "It found no state more than 0.05 eV lower."}}, "g0w0": {"method": "Our DFT code ran G₀W₀ from r²SCAN, without spin–orbit coupling, on the host's own cell, with a k-mesh of 3×3×3, and on the defect's closed shells, with the supercell's 48 sites and one k-point. A closed shell's quasiparticle gives the level with the atoms held, and our own code corrects that for the cell's size, taking its charge as a point. VASP's energy of the relaxation that follows is added where an electron leaves, and subtracted where one arrives. A level that takes several electrons at once is the mean of its steps. These levels weren't converged in the cell's size or checked against measurements, and a d or f level can depend strongly on the functional from which G₀W₀ starts.", "host's_gap_eV": 2.68, "levels": {"(+2/+1)": {"r²SCAN's_level_as_percent_of_HSE06's_gap": 10, "G₀W₀'s_level_above_its_valence_band_eV": 0.24, "as_percent_of_its_gap": 9, "steps": [{"from_charge": 2, "to_charge": 1, "G₀W₀'s_level_with_the_atoms_held_eV": 0.28, "r²SCAN's_relaxation_energy_eV": 0.17, "change_in_a_larger_supercell_eV": 0.13}]}, "(+1/0)": {"r²SCAN's_level_as_percent_of_HSE06's_gap": 34, "doubt": "Our DFT code warned of this quasiparticle, or it mixes several of r²SCAN's orbitals.", "G₀W₀'s_level_above_its_valence_band_eV": 0.92, "as_percent_of_its_gap": 34, "steps": [{"from_charge": 0, "to_charge": 1, "G₀W₀'s_level_with_the_atoms_held_eV": 0.72, "r²SCAN's_relaxation_energy_eV": 0.14, "change_in_a_larger_supercell_eV": 0.06}]}, "(0/−1)": {"r²SCAN's_level_as_percent_of_HSE06's_gap": 66, "G₀W₀'s_level_above_its_valence_band_eV": 1.71, "as_percent_of_its_gap": 64, "steps": [{"from_charge": 0, "to_charge": -1, "G₀W₀'s_level_with_the_atoms_held_eV": 1.86, "r²SCAN's_relaxation_energy_eV": 0.21, "change_in_a_larger_supercell_eV": 0.06}]}}}}, "HSE06": {"method": {"name": "HSE06 supercell at one k-point, with the atoms relaxed from where r²SCAN left them after a search in PBEsol, and also from where the other hybrid did, and corrected for its size, with r²SCAN's changes of energy in a larger supercell of 96 atoms", "program": "Our DFT code, after the semilocal runs in VASP 6.6.1, with our own scripts for the search, the relaxations and the size correction", "known_error": "As it's run here, against 33 measured levels of 4d and 5d metals on a site (21 in Si or Ge), this method was 0.12 eV off on average, or 10% of the gap (32% at worst), and mostly too high, where guessing mid-gap is 26% off. Any that it didn't find in the gap (6) count as at its edge. That passed our mark. The tests of the method as it's run here weren't blind: the calculation, and our rules for which values count, were refined after results on those cases had been seen, though nothing was fitted to them."}, "values": {"host_band_gap_eV": 2.4, "stable_charges": [2, 1, 0, -1, -2], "transition_levels": [{"charges": "+2/+1", "above_valence_band_eV": 0.07, "below_conduction_band_eV": 2.33}, {"charges": "+1/0", "above_valence_band_eV": 0.65, "below_conduction_band_eV": 1.75}, {"charges": "0/-1", "above_valence_band_eV": 1.49, "below_conduction_band_eV": 0.92}, {"charges": "-1/-2", "above_valence_band_eV": 2.0, "below_conduction_band_eV": 0.4}], "capture_of_a_carrier": {"charge_before": -1, "captures": "hole", "zero_phonon_line_eV": 1.49, "relaxation_energy_eV": 0.21, "mean_phonon_energy_meV": 37, "huang_rhys_factor": 5.7, "classical_barrier_to_nonradiative_capture_eV": 1.98, "emission_peak_if_radiative_eV": 1.28, "emission_width_at_300_K_eV": 0.26}}}, "DD-RSH-CAM": {"method": {"name": "DD-RSH-CAM supercell at one k-point, with the atoms relaxed from where r²SCAN left them after a search in PBEsol, and corrected for its size, with r²SCAN's changes of energy in a larger supercell of 96 atoms", "program": "Our DFT code, after the semilocal runs in VASP 6.6.1, with our own scripts for the search, the relaxations and the size correction", "known_error": "As it's run here, against 31 measured levels of 4d and 5d metals on a site (21 in Si or Ge), this method was 0.17 eV off on average, or 13% of the gap (32% at worst), and mostly too high, where guessing mid-gap is 25% off. Any that it didn't find in the gap (6) count as at its edge. That passed our mark. It gave no value for 2 more. The tests of the method as it's run here weren't blind: the calculation, and our rules for which values count, were refined after results on those cases had been seen, though nothing was fitted to them."}, "values": {"host_band_gap_eV": 2.55, "stable_charges": [2, 1, 0, -1, -2], "transition_levels": [{"charges": "+2/+1", "above_valence_band_eV": 0.12, "below_conduction_band_eV": 2.43}, {"charges": "+1/0", "above_valence_band_eV": 0.74, "below_conduction_band_eV": 1.81}, {"charges": "0/-1", "above_valence_band_eV": 1.35, "below_conduction_band_eV": 1.2}, {"charges": "-1/-2", "above_valence_band_eV": 2.16, "below_conduction_band_eV": 0.39}], "capture_of_a_carrier": {"charge_before": 1, "captures": "electron", "zero_phonon_line_eV": 1.81, "relaxation_energy_eV": 0.17, "mean_phonon_energy_meV": 34, "huang_rhys_factor": 5.1, "classical_barrier_to_nonradiative_capture_eV": 3.88, "emission_peak_if_radiative_eV": 1.64, "emission_width_at_300_K_eV": 0.24}}}}, "agreement": "The functionals r²SCAN, HSE06 and DD-RSH-CAM agree that this defect can turn positive (a donor level) or negative (an acceptor level), and that it is stable at a charge of +2, +1, 0, −1 and −2. A level counts here however deep it is, and needn't dope the crystal. Of the levels that can be compared, (0/−1) differs most: r²SCAN, HSE06 and DD-RSH-CAM put it 67%, 62% and 53% of the way up their gaps, and differ by 14% of the gap. These results aren't independent: the hybrids start from r²SCAN's structures and spins, or from each other's, and try no other charge, and r²SCAN takes HSE06's band edges. At a charge of −1 their spins differ, with a net moment of 1 μB in r²SCAN, 1 μB in HSE06 and 3 μB in DD-RSH-CAM.", "formation_energy_from_the_elements_in_mid_gap": {"about": "The guest comes from its element at 0 K, and any atom that it replaces returns to its own, so no compound limits their chemical potentials. The Fermi level is in the middle of HSE06's gap, and each method has its own lowest charge there. The elements have r²SCAN's structures and magnetic orders in each method, but for weak moments and moves worth under 0.05 eV, and any change that r²SCAN found in a larger supercell is added in each. Unless it's noted otherwise, the r²SCAN and rev-vdW-DF2 values are VASP's, shifted by our DFT code's difference from it on single points in r²SCAN. The HSE06 value comes from the same code and supercells as its levels, with no dispersion forces. The rev-vdW-DF2 value comes from single points in VASP on r²SCAN's structures and spins, at each charge within 0.5 eV of the lowest in r²SCAN. HSE06's and rev-vdW-DF2's formation energies haven't been checked against measurements. HSE06's value rests on elemental Rh, and a hybrid is poorly suited to a metal with partly filled d bands.", "r²SCAN": {"program": "VASP, shifted towards our DFT code", "charge": 0, "energy_eV": 2.34}, "HSE06": {"program": "our DFT code", "charge": 0, "energy_eV": 2.08, "by_charge_with_fermi_level_at_valence_band_top_eV": {"+2": 1.36, "+1": 1.43, "0": 2.08, "−1": 3.56, "−2": 5.57}}, "rev-vdW-DF2": {"program": "VASP, shifted towards our DFT code", "charge": 0, "energy_eV": 2.27}, "agreement": {"on_the_sign": "they agree", "spread_eV": 0.26, "spread_as_percent_of_the_mean_size": 12}}, "explaining_quantities": {"about": "These are for the first supercell, and the charges that came out stable, except those whose energy is only an estimate. Each functional relaxes from the last one's structure, and stops once it's predicted to gain under 8 meV more (16 in r²SCAN, after its first step), so distances may be a few hundredths of an Å off its own minimum, or still the last one's. One k-point can split bonds that should be equal, by as much as 6% for a soft centre in a narrow gap, and so a splitting of that size doesn't show a real distortion. A guest's move off its site may be false too. Orbitals are Kohn–Sham ones at the supercell's one k-point, which misses the band edges, and count from that functional's own valence-band top with no correction for the cell's charge, so they aren't transition levels. The nearest atoms needn't all be bonded.", "host_band_edges_on_r²SCAN's_structure_with_the_mean_potentials_aligned": {"r²SCAN": {"valence_band_top_eV": 0.0, "conduction_band_bottom_eV": 2.06}, "HSE06": {"valence_band_top_eV": -0.28, "conduction_band_bottom_eV": 2.12}}, "host_static_permittivity_in_r²SCAN_principal_values": [10.2, 10.2, 10.2], "r²SCAN": {"moments_and_shares": "within VASP's atomic spheres", "nearest_atoms_of_the_replaced_atom_Å": {"P": [2.38, 2.38, 2.38, 2.38]}, "by_charge": {"+2": {"nearest_atoms_Å": {"P": [2.28, 2.28, 2.29, 2.29]}, "guest_off_its_site_Å": 0.01, "largest_move_of_a_host_atom_Å": 0.11, "the_cell's_moment_μB": 0, "highest_filled_orbital": {"eV": -0.42, "percent_on_the_guest": 17}, "lowest_empty_orbital": {"eV": 0.31, "percent_on_the_guest": 47}}, "+1": {"nearest_atoms_Å": {"P": [2.31, 2.31, 2.31, 2.32]}, "guest_off_its_site_Å": 0.02, "largest_move_of_a_host_atom_Å": 0.13, "the_cell's_moment_μB": 1, "moment_on_the_guest_μB": 0.42, "highest_filled_orbital": {"eV": 0.17, "percent_on_the_guest": 44}, "lowest_empty_orbital": {"eV": 0.64, "percent_on_the_guest": 56}}, "0": {"is_settled": false, "nearest_atoms_Å": {"P": [2.32, 2.32, 2.32, 2.32]}, "guest_off_its_site_Å": 0.08, "largest_move_of_a_host_atom_Å": 0.18, "the_cell's_moment_μB": 0, "highest_filled_orbital": {"eV": 0.6, "percent_on_the_guest": 57}, "lowest_empty_orbital": {"eV": 1.22, "percent_on_the_guest": 54}}, "-1": {"is_settled": false, "nearest_atoms_Å": {"P": [2.31, 2.31, 2.35, 2.35]}, "guest_off_its_site_Å": 0.18, "largest_move_of_a_host_atom_Å": 0.18, "the_cell's_moment_μB": 1, "moment_on_the_guest_μB": 0.47, "highest_filled_orbital": {"eV": 1.05, "percent_on_the_guest": 54}, "lowest_empty_orbital": {"eV": 1.57, "percent_on_the_guest": 55}}, "-2": {"is_settled": false, "nearest_atoms_Å": {"P": [2.34, 2.34, 2.35, 2.35]}, "guest_off_its_site_Å": 0.07, "largest_move_of_a_host_atom_Å": 0.12, "the_cell's_moment_μB": 2, "moment_on_the_guest_μB": 0.95, "highest_filled_orbital": {"eV": 1.42, "percent_on_the_guest": 69}, "lowest_empty_orbital": {"eV": 2.1, "percent_on_the_guest": 65}}}}, "HSE06": {"moments_and_shares": "Hirshfeld's and Voronoi's, in our DFT code", "nearest_atoms_of_the_replaced_atom_Å": {"P": [2.38, 2.38, 2.38, 2.38]}, "by_charge": {"+2": {"nearest_atoms_Å": {"P": [2.27, 2.27, 2.28, 2.28]}, "guest_off_its_site_Å": 0.01, "largest_move_of_a_host_atom_Å": 0.12, "the_cell's_moment_μB": 0, "highest_filled_orbital": {"eV": -0.49, "percent_on_the_guest": 5}, "lowest_empty_orbital": {"eV": 0.71, "percent_on_the_guest": 28}}, "+1": {"nearest_atoms_Å": {"P": [2.3, 2.3, 2.31, 2.31]}, "guest_off_its_site_Å": 0.02, "largest_move_of_a_host_atom_Å": 0.13, "the_cell's_moment_μB": 1, "moment_on_the_guest_μB": 0.45, "highest_filled_orbital": {"eV": 0.03, "percent_on_the_guest": 20}, "lowest_empty_orbital": {"eV": 1.07, "percent_on_the_guest": 35}}, "0": {"nearest_atoms_Å": {"P": [2.31, 2.31, 2.31, 2.32]}, "guest_off_its_site_Å": 0.1, "largest_move_of_a_host_atom_Å": 0.2, "the_cell's_moment_μB": 0, "highest_filled_orbital": {"eV": 0.41, "percent_on_the_guest": 30}, "lowest_empty_orbital": {"eV": 1.7, "percent_on_the_guest": 32}}, "-1": {"nearest_atoms_Å": {"P": [2.31, 2.31, 2.35, 2.35]}, "guest_off_its_site_Å": 0.21, "largest_move_of_a_host_atom_Å": 0.19, "the_cell's_moment_μB": 1, "moment_on_the_guest_μB": 0.53, "highest_filled_orbital": {"eV": 0.91, "percent_on_the_guest": 29}, "lowest_empty_orbital": {"eV": 2.07, "percent_on_the_guest": 32}}, "-2": {"nearest_atoms_Å": {"P": [2.35, 2.35, 2.36, 2.36]}, "guest_off_its_site_Å": 0.08, "largest_move_of_a_host_atom_Å": 0.11, "the_cell's_moment_μB": 2, "moment_on_the_guest_μB": 1.09, "highest_filled_orbital": {"eV": 1.26, "percent_on_the_guest": 41}, "lowest_empty_orbital": {"eV": 2.7, "percent_on_the_guest": 34}}}}, "DD-RSH-CAM": {"moments_and_shares": "Hirshfeld's and Voronoi's, in our DFT code", "nearest_atoms_of_the_replaced_atom_Å": {"P": [2.38, 2.38, 2.38, 2.38]}, "by_charge": {"+2": {"nearest_atoms_Å": {"P": [2.26, 2.26, 2.27, 2.27]}, "guest_off_its_site_Å": 0.01, "largest_move_of_a_host_atom_Å": 0.12, "the_cell's_moment_μB": 0, "highest_filled_orbital": {"eV": -0.5, "percent_on_the_guest": 3}, "lowest_empty_orbital": {"eV": 0.93, "percent_on_the_guest": 27}}, "+1": {"nearest_atoms_Å": {"P": [2.3, 2.3, 2.3, 2.31]}, "guest_off_its_site_Å": 0.02, "largest_move_of_a_host_atom_Å": 0.13, "the_cell's_moment_μB": 1, "moment_on_the_guest_μB": 0.55, "highest_filled_orbital": {"eV": -0.05, "percent_on_the_guest": 16}, "lowest_empty_orbital": {"eV": 1.38, "percent_on_the_guest": 37}}, "0": {"nearest_atoms_Å": {"P": [2.31, 2.31, 2.31, 2.31]}, "guest_off_its_site_Å": 0.11, "largest_move_of_a_host_atom_Å": 0.21, "the_cell's_moment_μB": 0, "highest_filled_orbital": {"eV": 0.31, "percent_on_the_guest": 25}, "lowest_empty_orbital": {"eV": 1.94, "percent_on_the_guest": 32}}, "-1": {"nearest_atoms_Å": {"P": [2.38, 2.38, 2.38, 2.38]}, "guest_off_its_site_Å": 0.0, "largest_move_of_a_host_atom_Å": 0.04, "the_cell's_moment_μB": 3, "moment_on_the_guest_μB": 1.75, "highest_filled_orbital": {"eV": 0.58, "percent_on_the_guest": 21}, "lowest_empty_orbital": {"eV": 2.42, "percent_on_the_guest": 43}}, "-2": {"nearest_atoms_Å": {"P": [2.37, 2.37, 2.4, 2.4]}, "guest_off_its_site_Å": 0.16, "largest_move_of_a_host_atom_Å": 0.11, "the_cell's_moment_μB": 2, "moment_on_the_guest_μB": 1.29, "highest_filled_orbital": {"eV": 1.14, "percent_on_the_guest": 39}, "lowest_empty_orbital": {"eV": 3.05, "percent_on_the_guest": 15}}}}}, "structure": {"host": {"relaxed_in": "r²SCAN", "relaxed_by": "our DFT code", "cell": {"a": 5.579}, "sites": [["In", "1a", 0, 0, 0], ["Al", "3c", 0, 0.5, 0.5], ["P", "4e", 0.261, 0.261, 0.261]], "starting_structure": "an ordered model of a disordered alloy, made by putting other elements into a structure from the Materials Project or the Crystallography Open Database and relaxing it with the learned potential PET-OMat"}, "defect_in_r²SCAN": {"supercell_vectors_Å": [[-5.579, -5.579, 5.579], [-5.579, 5.579, 5.579], [-5.579, 0.0, -11.159]], "the_16_nearest_atoms_from_the_guest_by_charge_Å": {"+2": [["P", 1.42, 1.27, 1.26], ["P", -1.41, 1.27, -1.28], ["P", 1.41, -1.27, -1.28], ["P", -1.42, -1.28, 1.27], ["In", 0.06, -2.79, 2.77], ["In", -0.02, 2.79, 2.79], ["In", -0.05, -2.79, -2.8], ["Al", -2.8, -2.79, -0.07], ["Al", 2.81, -2.79, 0.05], ["Al", -2.8, 0.06, 2.8], ["In", 0.03, 2.79, -2.81], ["Al", -2.8, 2.81, 0.05], ["Al", 2.82, -0.06, 2.79], ["Al", -2.8, -0.06, -2.81], ["Al", 2.8, 0.06, -2.82], ["Al", 2.81, 2.81, -0.07]], "+1": [["P", 1.47, 1.28, 1.23], ["P", -1.46, 1.29, -1.24], ["P", 1.49, -1.22, -1.28], ["P", -1.49, -1.23, 1.28], ["In", 0.04, -2.71, 2.73], ["In", -0.03, -2.71, -2.73], ["In", 0.02, 2.77, 2.74], ["In", -0.01, 2.77, -2.75], ["Al", -2.83, -2.75, -0.03], ["Al", 2.84, -2.75, 0.02], ["Al", -2.82, -0.01, -2.78], ["Al", 2.83, -0.01, 2.77], ["Al", -2.83, 0.06, 2.8], ["Al", -2.82, 2.82, 0.05], ["Al", 2.84, 0.06, -2.81], ["Al", 2.82, 2.82, -0.06]], "0, not settled": [["P", 1.56, -1.14, -1.28], ["P", 1.49, 1.31, 1.2], ["P", -1.56, -1.14, 1.29], ["P", -1.49, 1.32, -1.19], ["In", 0.02, -2.6, 2.68], ["In", -0.01, -2.6, -2.69], ["In", 0.04, 2.79, 2.7], ["In", -0.04, 2.79, -2.7], ["Al", -2.86, -2.68, 0.02], ["Al", 2.86, -2.68, -0.01], ["Al", -2.83, 0.07, -2.74], ["Al", 2.83, 0.06, 2.75], ["Al", 2.87, 0.11, -2.8], ["Al", -2.87, 0.1, 2.81], ["Al", 2.83, 2.86, -0.05], ["Al", -2.83, 2.86, 0.05]], "-1, not settled": [["P", -1.56, -1.02, 1.37], ["P", 1.56, -1.02, -1.37], ["P", -1.44, 1.36, -1.26], ["P", 1.44, 1.35, 1.27], ["In", 0.03, -2.51, -2.73], ["In", -0.02, -2.51, 2.73], ["Al", -2.81, -2.54, 0.03], ["Al", 2.82, -2.54, -0.03], ["In", -0.04, 2.87, -2.72], ["In", 0.05, 2.87, 2.72], ["Al", -2.81, 0.19, -2.78], ["Al", 2.81, 0.18, 2.79], ["Al", 2.76, 2.89, 0.0], ["Al", -2.76, 2.89, 0.01], ["Al", 2.88, 0.18, -2.86], ["Al", -2.88, 0.18, 2.86]], "-2, not settled": [["P", 1.51, -1.22, -1.3], ["P", -1.51, -1.22, 1.31], ["P", -1.47, 1.34, -1.26], ["P", 1.47, 1.33, 1.26], ["In", 0.05, -2.67, -2.72], ["In", -0.04, -2.67, 2.72], ["In", 0.05, 2.78, 2.71], ["In", -0.04, 2.78, -2.71], ["Al", -2.81, -2.71, 0.06], ["Al", 2.82, -2.71, -0.05], ["Al", -2.79, 0.1, -2.75], ["Al", 2.79, 0.1, 2.75], ["Al", 2.82, 0.02, -2.77], ["Al", -2.82, 0.02, 2.78], ["Al", -2.78, 2.83, -0.01], ["Al", 2.79, 2.83, 0.02]]}}}, "notes": {"on all the methods": ["Charges from +2 to −4 were calculated, in a supercell of 48 atoms whose images lie 9.7 Å apart. There, at one mean-value k-point, away from Γ, VASP relaxed 55 defect structures with PBEsol, and then, with r²SCAN, the best at each charge that the defect held. A relaxation stops, often at its first step in the second functional, once it is predicted to gain under 4 meV more in the first or 8 meV in the second (16 after its first step), and that gain is counted. One that runs out of steps may have up to 50 meV left. The size correction (after Kumagai and Oba) uses a static permittivity of 10.2. Of the structures in PBEsol, 28 began from random distortions, at charges of +2, +1, 0, −1 and −2. Where PBEsol left other forms near the best there, the lowest few were relaxed in r²SCAN too. That stage found no clearly lower state that is counted.", "An electron that might trap itself beside it wasn't sought.", "Only the nearest neighbours are listed, so longer bonds may be left out.", "Every value leaves out spin–orbit coupling, which in r²SCAN narrows the host's gap by 0.04 eV (2%).", "The host was relaxed with its symmetry kept. On a coarser k-mesh that both codes took, VASP's gap with the supercell's PAW files differs from our DFT code's in HSE06 by +0.001 eV (+0.1%), and in DD-RSH-CAM by +0.004 eV (+0.1%).", "DD-RSH-CAM's share of exact exchange comes from the electronic permittivity in r²SCAN, and wasn't made self-consistent. Fitted to the screening in the random-phase approximation on r²SCAN's bands, its inverse range is 1.23 Å⁻¹.", "The search can still miss a lower structure. In 91 settled defects of a random sample, twelve further random starting structures at each charge that they held lowered the least energy at some Fermi level by over 0.1 eV in 11, in r²SCAN's first supercell. The median of those falls was 0.4 eV (17% of the gap), and the largest 1.9 eV. Counting unstable charges too, 27 of 424 states fell by over 0.1 eV. This record's values include no such further random structures.", "To scale any error here, 0.1 eV is 4.2% of this crystal's gap in HSE06. The tests and other runs of ours that the methods' notes cite mostly used earlier builds of the programs."], "on r²SCAN": ["Aligned by the mean electrostatic potential, HSE06's valence-band top lies 0.28 eV below r²SCAN's, and its conduction-band bottom 0.06 eV above r²SCAN's, whose gap is 2.06 eV with the supercell's settings. Unless it is said below, a deep level stays put while those edges move, so its depth changes by that edge's shift.", "With r²SCAN, VASP also relaxed the states that are stable or nearly so in a larger supercell, of 96 atoms whose images lie 13.7 Å apart, and corrected them likewise. That changed their energies by −0.21 eV at +2, −0.07 eV at +1, −0.07 eV at +1 with the hole trapped, −0.01 eV at 0, +0.05 eV at −1 and −0.04 eV at −2. The results include those changes, while the structures and the relaxation that follows a capture are the first cell's. Any other charge takes the change of the nearest one that was repeated without a trapped carrier. Counting from the valence-band top, the first cell alone gave (+2/+1) at 0.11 eV; (+1/0) at 0.75 eV; (0/−1) at 1.53 eV; (−1/−2) at 2.16 eV. A still larger cell might move (+2/+1) by up to as much again, either way.", "At a charge of 0, it has 4 P at 2.32 Å, where Al had 4 P at 2.38 Å. At a charge of −1, with one unpaired electron and 70% of the atoms' spin on one Rh, it has 4 P at 2.31 to 2.35 Å, where Al had 4 P at 2.38 Å. At a charge of +1, with one unpaired electron and 64% of the atoms' spin on one Rh, it has 4 P at 2.31 Å, where Al had 4 P at 2.38 Å. At a charge of +2, it has 4 P at 2.29 Å, where Al had 4 P at 2.38 Å. At a charge of −2, with two unpaired electrons and 73% of the atoms' spin on one Rh, it has 4 P at 2.34 Å, where Al had 4 P at 2.38 Å.", "These energies put the crystal 12 meV per atom above its competing phases of other formulas, which is within the functional's error, so it is taken as level with them, which narrows the chemical potentials' range or fixes them.", "At a charge of +1 the defect can capture an electron from the conduction-band bottom, which frees 1.59 eV. The atoms then move, by 1.9 amu^½ Å in mass-weighted distance, and give 0.16 eV to phonons, so the emission peaks at 1.43 eV. Of that relaxation, 0.05 eV is the correction for the cell's size, mostly for the ions' polarisation beyond it. The motion and its forces are only those within the cell. By the forces that set off that motion, the phonons' mean energy is 36 meV, and so the Huang–Rhys factor is 4.4. That makes the band 0.18 eV wide at half its height in the cold, and 0.23 eV at 300 K. The two states' parabolas cross 3.2 eV up, which is the classical barrier to capture without light. Any error in HSE06's gap passes into these energies. Stiff modes rule the phonons' mean energy, so the Huang–Rhys factor is a lower bound. This isn't the light of a transition within Rh's own d or f shells, which wasn't calculated. In our tests of an earlier version of this method in GaN, emission peaks were 0.15 to 0.9 eV too low, or 4 to 26% of its gap.", "Where Rh has a partly filled d or f shell, its levels are less sure, since r²SCAN misplaces such a shell. The spin isn't settled, since in the first supercell, with two unpaired electrons the charge of 0 lies only about 0.13 eV higher than with none; and with three unpaired electrons the charge of −1 lies only about 0.02 eV higher than with one; and with no unpaired electrons the charge of −2 lies only about 0.14 eV higher than with two. That near the valence-band top, and at so high a charge, (+2/+1) may not lie in the gap at all, given the error of the correction for the cell's size.", "With the Fermi level at the valence-band top, the formation energy is 12.66 eV at a charge of −4. By these runs that charge is never stable, and in a larger cell the defect may not keep it.", "The size correction reaches 1.5 eV in the first supercell, so the energy at a charge of −3 is less sure. The level (+2/+1) lies inside r²SCAN's own valence band, and would leave the gap if it moved with that edge to HSE06's. HSE06 often makes so wide a gap too narrow, by a few tenths of an eV or, in the widest, by over 2 eV, so levels may lie further from one edge or both than is given, and one just inside the true gap may be missed. The edges' error also passes into the formation energies of charged states, and of those with a shallow or localised carrier.", "The chemical potentials rest on energies at 0 K in r²SCAN, by our DFT code, of the elements, the host and any competing phases, each relaxed within its symmetry and searched for lower magnetic states in small cells. Those phases were picked from lists of known and predicted crystals by earlier calculations and learned potentials' estimates, so one may have been missed. Unmeasured cells that seem to be only the host with a little of the guest weren't counted."], "on HSE06": ["Our DFT code then relaxed the perfect cell and twelve of the defect's structures in HSE06, on the same lattice. The perfect cell's atoms moved by up to 0.01 Å, which gained 0.00 eV, and the defect's structures were given the same moves beforehand. The valence-band top and the gap of 2.40 eV are HSE06's by our DFT code for the crystal's own cell, whose atoms were relaxed likewise, but on a k-mesh and with its symmetry kept. That hardly changed the gap.", "At each structure's end our DFT code searched for a lower electronic state, with the net spin free. The atoms were held in that search, so it can miss a state that is lower only once they have moved. For the states that count it found none more than 0.03 eV lower.", "At a charge of −1 the defect was also relaxed from the structure and spin that it has in DD-RSH-CAM, which gave no clearly lower state that it holds tightly.", "With r²SCAN, VASP also relaxed the states that are stable or nearly so in a larger supercell, of 96 atoms whose images lie 13.7 Å apart, and corrected them likewise. That changed their energies by −0.21 eV at +2, −0.07 eV at +1, −0.01 eV at 0, +0.05 eV at −1 and −0.04 eV at −2. HSE06 wasn't run in that cell, and its energies at those charges are given the same changes. A still larger cell might move a level by up to as much again, either way. Any other charge takes the change of the nearest one that was repeated without a trapped carrier. Where its own hole is spread and not trapped, that state takes the change of the one without it.", "As the Fermi level rises through the gap, the defect's charge goes from +2 to +1, then 0, then −1, then −2. (+2/+1) lies 0.07 eV above the valence-band top and 2.33 eV below the conduction-band bottom. (+1/0) lies 0.65 eV above the valence-band top and 1.75 eV below the conduction-band bottom. (0/−1) lies 1.49 eV above the valence-band top and 0.92 eV below the conduction-band bottom. (−1/−2) lies 2.00 eV above the valence-band top and 0.40 eV below the conduction-band bottom.", "Counting from the valence-band top, the study from r²SCAN's energies, in the same gap, has (+2/+1) at 0.24 eV; (+1/0) at 0.82 eV; (0/−1) at 1.60 eV; (−1/−2) at 2.06 eV.", "At a charge of 0, it has 4 P at 2.31 Å, where Al had 4 P at 2.38 Å. At a charge of +1, with one unpaired electron and 45% of the atoms' spin on one Rh, it has 4 P at 2.30 Å, where Al had 4 P at 2.38 Å. At a charge of −1, with one unpaired electron and 53% of the atoms' spin on one Rh, it has 4 P at 2.31 to 2.35 Å, where Al had 4 P at 2.38 Å. At a charge of +2, it has 4 P at 2.27 Å, where Al had 4 P at 2.38 Å. At a charge of −2, with two unpaired electrons and 54% of the atoms' spin on one Rh, it has 4 P at 2.35 Å, where Al had 4 P at 2.38 Å.", "The defect's own relaxation in HSE06 gained 0.01 eV at +2, 0.01 eV at +1, 0.01 eV at 0, 0.01 eV at −1, 0.01 eV at −2, 0.01 eV at −3 and 0.01 eV at −4.", "At a charge of −1 the defect can capture a hole from the valence-band top, which frees 1.49 eV. The atoms then move, by 2.5 amu^½ Å in mass-weighted distance, and give 0.21 eV to phonons, so the emission peaks at 1.28 eV. Of that relaxation, 0.05 eV is the correction for the cell's size, mostly for the ions' polarisation beyond it. The motion and its forces are only those within the cell. By the forces that set off that motion, the phonons' mean energy is 37 meV, and so the Huang–Rhys factor is 5.7. That makes the band 0.20 eV wide at half its height in the cold, and 0.26 eV at 300 K. The two states' parabolas cross 2.0 eV up, which is the classical barrier to capture without light. Any error in HSE06's gap passes into these energies. Stiff modes rule the phonons' mean energy, so the Huang–Rhys factor is a lower bound. This isn't the light of a transition within Rh's own d or f shells, which wasn't calculated. This hybrid's light, as it's calculated here, wasn't checked against measurement.", "Where Rh has a partly filled d or f shell, its levels are less sure, since its starting structures and spins come from semilocal functionals, and a hybrid too can misplace such a shell. That near the valence-band top, and at so high a charge, (+2/+1) may not lie in the gap at all, given the error of the correction for the cell's size.", "HSE06 often makes so wide a gap too narrow, by a few tenths of an eV or, in the widest, by over 2 eV, so levels may lie further from one edge or both than is given, and one just inside the true gap may be missed."], "on DD-RSH-CAM": ["Our DFT code then relaxed the perfect cell and eleven of the defect's structures in DD-RSH-CAM, on the same lattice. The perfect cell's atoms hardly moved. The valence-band top and the gap of 2.55 eV are DD-RSH-CAM's by our DFT code for the crystal's own cell, whose atoms were relaxed likewise, but on a k-mesh and with its symmetry kept. That hardly changed the gap. DD-RSH-CAM's share of exact exchange falls from 100% at short range to 13% at long range, which is the inverse of the crystal's electronic permittivity, and is half way between at 0.4 Å.", "At each structure's end our DFT code searched for a lower electronic state, with the net spin free. The atoms were held in that search, so it can miss a state that is lower only once they have moved. For the states that count it found none more than 0.03 eV lower.", "With r²SCAN, VASP also relaxed the states that are stable or nearly so in a larger supercell, of 96 atoms whose images lie 13.7 Å apart, and corrected them likewise. That changed their energies by −0.21 eV at +2, −0.07 eV at +1, −0.01 eV at 0, +0.05 eV at −1 and −0.04 eV at −2. DD-RSH-CAM wasn't run in that cell, and its energies at those charges are given the same changes. A still larger cell might move a level by up to as much again, either way. Any other charge takes the change of the nearest one that was repeated without a trapped carrier. Where its own hole is spread and not trapped, that state takes the change of the one without it.", "As the Fermi level rises through the gap, the defect's charge goes from +2 to +1, then 0, then −1, then −2. (+2/+1) lies 0.12 eV above the valence-band top and 2.43 eV below the conduction-band bottom. (+1/0) lies 0.74 eV above the valence-band top and 1.81 eV below the conduction-band bottom. (0/−1) lies 1.35 eV above the valence-band top and 1.20 eV below the conduction-band bottom. (−1/−2) lies 2.16 eV above the valence-band top and 0.39 eV below the conduction-band bottom.", "Counting from the valence-band top, the study from r²SCAN's energies, in HSE06's gap of 2.4 eV, has (+2/+1) at 0.24 eV; (+1/0) at 0.82 eV; (0/−1) at 1.60 eV; (−1/−2) at 2.06 eV. That puts (+2/+1) 2.16 eV, (+1/0) 1.59 eV, (0/−1) 0.81 eV and (−1/−2) 0.34 eV below HSE06's conduction-band bottom.", "At a charge of 0, it has 4 P at 2.31 Å, where Al had 4 P at 2.38 Å. At a charge of +1, with one unpaired electron and 54% of the atoms' spin on one Rh, it has 4 P at 2.30 Å, where Al had 4 P at 2.38 Å. At a charge of −1, with three unpaired electrons and 58% of the atoms' spin on one Rh, it has 4 P at 2.38 Å, where Al had 4 P at 2.38 Å. At a charge of +2, it has 4 P at 2.27 Å, where Al had 4 P at 2.38 Å. At a charge of −2, with two unpaired electrons and 64% of the atoms' spin on one Rh, it has 4 P at 2.37 to 2.40 Å, where Al had 4 P at 2.38 Å.", "The defect's own relaxation in DD-RSH-CAM gained 0.01 eV at +2, 0.01 eV at +1, 0.01 eV at 0, 0.02 eV at −1, 0.03 eV at −2, 0.01 eV at −3 and 0.01 eV at −4.", "At a charge of +1 the defect can capture an electron from the conduction-band bottom, which frees 1.81 eV. The atoms then move, by 2.3 amu^½ Å in mass-weighted distance, and give 0.17 eV to phonons, so the emission peaks at 1.64 eV. Of that relaxation, 0.05 eV is the correction for the cell's size, mostly for the ions' polarisation beyond it. The motion and its forces are only those within the cell. By the forces that set off that motion, the phonons' mean energy is 34 meV, and so the Huang–Rhys factor is 5.1. That makes the band 0.18 eV wide at half its height in the cold, and 0.24 eV at 300 K. The two states' parabolas cross 3.9 eV up, which is the classical barrier to capture without light. Any error in DD-RSH-CAM's gap passes into these energies. Stiff modes rule the phonons' mean energy, so the Huang–Rhys factor is a lower bound. This isn't the light of a transition within Rh's own d or f shells, which wasn't calculated. This hybrid's light, as it's calculated here, wasn't checked against measurement.", "Where Rh has a partly filled d or f shell, its levels are less sure, since its starting structures and spins come from semilocal functionals, and a hybrid too can misplace such a shell. That near the valence-band top, and at so high a charge, (+2/+1) may not lie in the gap at all, given the error of the correction for the cell's size."]}, "run_times": ["HSE06 single point, with a search for lower states, in our DFT code, 2 runs (48 atoms): 78 to 131 s each on 8 vCPUs (AMD EPYC, Intel Xeon).", "HSE06 relaxation, with a search for lower states, in our DFT code, 13 runs (48 atoms): 143 to 1,587 s each on 8 vCPUs (AMD EPYC, Intel Xeon).", "HSE06 band edges of the host in our DFT code, 2 runs (8 atoms): 6 to 10 s each on 16 vCPUs (AMD EPYC, Intel Xeon).", "HSE06 relaxation of the host's own cell in our DFT code (8 atoms): 13 s on 8 vCPUs (AMD EPYC).", "DD-RSH-CAM single point, with a search for lower states, in our DFT code, 2 runs (48 atoms): 143 to 297 s each on 8 vCPUs (Intel Xeon).", "DD-RSH-CAM relaxation, with a search for lower states, in our DFT code, 12 runs (48 atoms): 64 to 1,836 s each on 8 vCPUs (AMD EPYC, Intel Xeon).", "DD-RSH-CAM band edges of the host in our DFT code, 2 runs (8 atoms): 11 to 21 s each on 16 vCPUs (Intel Xeon).", "DD-RSH-CAM relaxation of the host's own cell in our DFT code (8 atoms): 36 s on 8 vCPUs (Intel Xeon).", "HSE06 single point of a reference in our DFT code, 2 runs (1 atoms): 7 to 16 s each on 8 vCPUs (AMD EPYC).", "r²SCAN single point, with a search for lower states, in our DFT code, 6 runs (48 atoms): 23 to 130 s each on 8 vCPUs (AMD EPYC, Intel Xeon).", "r²SCAN single point of a reference in our DFT code, 2 runs (1 atoms): 3 to 5 s each on 8 vCPUs (AMD EPYC).", "G₀W₀ of the host in our DFT code (8 atoms): 9 s on 16 vCPUs (Intel Xeon).", "G₀W₀ of a doped supercell in our DFT code, 2 runs (48 atoms): 37 to 39 s each on 16 vCPUs (AMD EPYC)."]}